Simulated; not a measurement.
{"formula": "Cs2SrZn2S4", "space_group": "C2/m", "property": "relaxed structure and formation energy", "method": {"name": "r²SCAN+rVV10", "program": "dft"}, "notes": ["A learned potential took the relaxation's first steps, and DFT finished it. No distortion of lower symmetry was looked for, except any that an order of spins or orbitals brings, so the crystal may be unstable against one.", "The hull is built from a list of measured and predicted phases of these elements, in the same method. Most of those were relaxed by a learned potential and then loosely by DFT, which in a few left the potential's cell as it was.", "A label such as S1 counts that element's sites, in the structure's order.", "Our list of phases has no other structure of this formula, so none was compared.", "The gap in r²SCAN+rVV10 is typically 20 to 30% too narrow, by our tests."], "values": {"formation_energy_eV_per_atom": -1.49, "energy_above_hull_meV_per_atom": 16, "cohesive_energy_eV_per_atom": 3.62, "band_gap_eV": 2.86, "gap_is_direct": true, "least_direct_gap_eV": 2.86, "density_g_per_cm3": 4.12, "volume_Å3_per_atom": 27.44, "magnetic_order": "none", "dimensions_of_bonding": 3, "is_polar": false, "nearest_neighbours_Å": {"Zn–S": 2.27, "Sr–S": 2.93, "Cs–S": 3.48}, "neighbours": {"Cs": "7 S at 3.48 to 3.77 Å", "Sr": "6 S (4 at 2.93 and 2 at 3.05 Å) [SrS₆ octahedron, angles 82 to 98°]", "Zn": "4 S (1 at 2.27, 1 at 2.40 and 2 at 2.45 Å) [ZnS₄ tetrahedron, angles 101 to 117°]", "S1": "3 Zn (1 at 2.40 and 2 at 2.45 Å), 1 Sr at 3.05 Å and 3 Cs (2 at 3.60 and 1 at 3.77 Å)", "S2": "1 Zn at 2.27 Å, 2 Sr at 2.93 Å and 4 Cs (2 at 3.48 and 2 at 3.57 Å)"}, "shortest_distances_of_other_pairs_Å": {"Zn–Zn": 3.1, "Sr–Zn": 3.48, "Cs–Zn": 3.89, "Cs–Cs": 3.97}, "lowest_mixture_of_other_formulas": [{"formula": "Cs2Zn3S4", "space_group": "Ibam", "share_of_atoms": 0.5, "formation_energy_eV_per_atom": -1.189, "structure_is_from": "the Materials Project"}, {"formula": "Cs2ZnS2", "space_group": "Ibam", "share_of_atoms": 0.278, "formation_energy_eV_per_atom": -1.29, "structure_is_by_analogy": true}, {"formula": "SrS", "space_group": "Fm-3m", "share_of_atoms": 0.222, "formation_energy_eV_per_atom": -2.489, "structure_is_from": "the Materials Project"}], "energy_above_that_mixture_meV_per_atom": 16}, "structure": {"cell": {"a": 15.787, "b": 4.088, "c": 8.125, "beta": 109.64}, "sites": [["Cs", "4i", 0.1311, 0, 0.5403], ["Sr", "2a", 0, 0, 0], ["Zn", "4i", 0.3279, 0, 0.0321], ["S", "4i", 0.2053, 0, 0.145], ["S", "4i", 0.4689, 0, 0.2315]], "relaxed_in": "r²SCAN+rVV10", "before_relaxation": {"source": "a calculated one from the Alexandria database", "space_group": "C2/m", "cell": {"a": 16.075, "b": 4.157, "c": 8.276, "beta": 109.82}, "sites": [["Cs", "4i", 0.1294, 0, 0.545], ["Sr", "2a", 0, 0, 0], ["Zn", "4i", 0.3276, 0, 0.0315], ["S", "4i", 0.2057, 0, 0.1437], ["S", "4i", 0.4688, 0, 0.2277]]}}, "notes_on_the_results": {"notes": ["Through its 6 S, Sr shares edges with 2 Sr and 4 Zn, and corners with 2 Zn. Through its 4 S, Zn shares edges with 2 Sr and 2 Zn, and corners with 1 Sr and 2 Zn (Zn–S–Zn 113°). That count leaves out Cs.", "The formation energy is relative to bcc Cs, fcc Sr (ferromagnetic in r²SCAN+rVV10, unlike the real metal; the moments lower that metal by about 8 meV per Sr atom), hcp Zn and orthorhombic S₈.", "No moments survive from a start with parallel spins.", "The band gap is direct, at Γ."], "on_the_method": {"known_error": "On compounds with a large volume per atom in our tests, it missed measured formation enthalpies by 0.06 eV per atom and volumes by 1.7% on average. Its competing phases and elements may have used any of our builds. Put on one zero, their energies agreed within 0.13 meV per atom in nine of ten, but about one magnetic run in fifty ended in another state."}}, "run_times": {"relaxation_and_ground_state": ["The learned potential PET-MAD, first guess at the structure, which DFT may not use (9 atoms): 13 s on 4 vCPUs (AMD EPYC).", "r²SCAN+rVV10 single point, 2 runs (9 atoms): 17 s (36 k-points, spin-polarised) and 44 s (160 k-points) on 4 vCPUs (Intel Xeon).", "r²SCAN+rVV10 relaxation (9 atoms, 36 k-points, 6 steps): 12 s on 4 vCPUs (Intel Xeon).", "r²SCAN+rVV10 single point with band energies (9 atoms, 36 k-points, bands at 85 k-points): 8 s on 16 vCPUs (Intel Xeon).", "r²SCAN+rVV10 single point with band energies (9 atoms, 36 k-points, bands at 5 k-points): 8 s on 4 vCPUs (Intel Xeon).", "Together these used 8.4 vCPU-minutes."]}}